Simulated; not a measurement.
{"formula": "Ba2SmInSe5", "space_group": "Cmc2_1", "property": "relaxed structure and ground state", "method": {"name": "PBE", "program": "our DFT code", "in_general": "The crystal is relaxed with density functional theory in our DFT code, a plane-wave PAW code, using PBE, a GGA functional, with spin. DFT starts from a learned potential's guess (PET-MAD or PET-OMat) where that lies near the starting structure, and from the starting structure too where the guess goes far. A few collinear magnetic orders are tried wherever a moment survives, and the relaxation keeps the starting symmetry unless such an order lowers it. All this is at 0 K, for perfectly ordered crystals, without zero-point energy, spin–orbit coupling, a Hubbard U or long-range dispersion forces.", "caveats": ["Sm's empty 4f level may really lie below the conduction band, and narrow the gap.", "Holding 4f in the core can leave false steps in formation energy against La and Lu, which keep it in the valence. We haven't measured them in PBE. A frozen 4f shell overstates the lanthanides' contraction. In our r²SCAN tests against measured cells, insulators' volumes were typically 2% too large with Pr or Nd and 1 to 2% too small with Dy to Tm, against 0.5% too large with Y, La or Lu.", "Our PAW files hold the 4f electrons of Sm in the core, as those of a trivalent ion, so its 4f moments and levels are left out unless a method treats that shell by name."]}, "notes": ["Sm is calculated as trivalent, with its 4f electrons held in the core, so their moment and levels are left out. Its PAW file is pslibrary's, regenerated by Quantum ESPRESSO 7.5's atomic code with an added f projector that was set by agreement with VASP.", "Holding 4f in the core can leave false steps in formation energy against La and Lu, which keep it in the valence. We haven't measured them in PBE. A frozen 4f shell overstates the lanthanides' contraction. In our r²SCAN tests against measured cells, insulators' volumes were typically 2% too large with Pr or Nd and 1 to 2% too small with Dy to Tm, against 0.5% too large with Y, La or Lu. Sm's empty 4f level may really lie below the conduction band, and narrow the gap."], "values": {"volume_Å3_per_atom": 31.19, "density_g_per_cm3": 5.53, "formation_energy_eV_per_atom": -1.647, "band_gap_eV": 1.12, "least_direct_gap_eV": 1.12, "magnetic_order_without_4f_moments": "none"}, "structure": {"cell": {"a": 4.333, "b": 19.268, "c": 13.45}, "sites": [["Ba", "4a", 0, 0.1172, 0], ["Ba", "4a", 0, 0.13, 0.3658], ["Sm", "4a", 0, 0.211, 0.6622], ["In", "4a", 0, 0.4459, 0.2436], ["Se", "4a", 0, 0.0493, 0.6297], ["Se", "4a", 0, 0.2909, 0.0188], ["Se", "4a", 0, 0.3137, 0.3137], ["Se", "4a", 0, 0.3567, 0.6799], ["Se", "4a", 0, 0.4959, 0.9144]], "relaxed_in": "PBE", "starting_structure": "a measured one from the Crystallography Open Database", "before_relaxation": {"space_group": "Cmc2_1", "cell": {"a": 4.287, "b": 18.805, "c": 13.25}, "sites": [["Ba", "4a", 0, 0.1162, 0], ["Ba", "4a", 0, 0.1312, 0.3675], ["Sm", "4a", 0, 0.2108, 0.6642], ["In", "4a", 0, 0.4486, 0.2447], ["Se", "4a", 0, 0.0481, 0.6324], ["Se", "4a", 0, 0.291, 0.0208], ["Se", "4a", 0, 0.3143, 0.3153], ["Se", "4a", 0, 0.3588, 0.6814], ["Se", "4a", 0, 0.4948, 0.9163]]}}, "measured": ["Measured at 153 K: a = 4.287 Å, b = 18.805 Å and c = 13.250 Å (Yin et al., Inorganic Chemistry, 2012; COD 4329520). The relaxed volume is 5.1% larger. In the measured cell, the relaxed fractional coordinates put every atom within 0.06 Å of its measured place."], "notes_on_the_results": {"notes": ["Relaxed Ba₂SmInSe₅: space group Cmc2_1, 18 atoms in the primitive cell, 31.19 Å³ per atom, 5.53 g/cm³", "Neighbours: Ba1 and Ba2 have 8 Se at 3.29 to 3.87 Å. Sm has 6 Se at 2.82 to 3.15 Å [SmSe₆ octahedron, uneven bonds, angles 84 to 97°]. In has 4 Se (1 at 2.56, 2 at 2.66 and 1 at 2.72 Å) [InSe₄, with angles of 96, 103, 109 and 120°]. Se1 has 2 In at 2.66 Å (109° apart), 1 Sm at 3.15 Å and 2 Ba at 3.65 and 3.87 Å. Se2 has 2 Sm at 2.90 Å (97° apart) and 3 Ba (2 at 3.35 and 1 at 3.36 Å). Se3 has 1 In at 2.72 Å, 2 Sm at 3.01 Å and 3 Ba (2 at 3.57 and 1 at 3.61 Å). Se4 has 1 Sm at 2.82 Å and 4 Ba (2 at 3.29 and 2 at 3.32 Å). Se5 has 1 In at 2.56 Å and 4 Ba (2 at 3.32 and 2 at 3.39 Å). The shortest Sm–In distance is 3.88 Å.", "Formation energy: −1.647 eV per atom, from bcc Ba (space group Im-3m), rhombohedral Sm (space group R-3m), tetragonal In (space group I4/mmm) and trigonal Se (space group P3_121).", "Magnetism: no moments survive from a start with parallel spins. Sm's 4f moment is left out, since its 4f electrons are held in the core.", "Band gap (PBE): 1.12 eV, direct, at Γ."]}, "run_times": {"this_calculation": ["The learned potential PET-OMat, first guess at the structure, which DFT may not use (18 atoms): 9 s on 4 vCPUs (AMD EPYC).", "Our DFT code, PBE single point, 2 runs (18 atoms): 46 s (80 k-points) and 1.7 min (20 k-points, spin-polarised) on 4 vCPUs.", "Our DFT code, PBE relaxation (18 atoms, 20 k-points, 6 steps): 3.5 min on 4 vCPUs (Intel Xeon).", "Our DFT code, PBE single point with band energies (18 atoms, 20 k-points, bands at 54 k-points): 76 s on 16 vCPUs (Intel Xeon).", "Our DFT code, PBE single point with band energies (18 atoms, 20 k-points, bands at 5 k-points): 65 s on 4 vCPUs (Intel Xeon).", "Together these used 49 vCPU-minutes."]}}